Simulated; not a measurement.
{"series": "Hf0.5Zr0.5O2 with 4 X on cation sites and 2 Mo on cation sites, in a cell of 32 formula units, stress-free", "what_changes": "the element X", "about": "These values are gathered from the members' own records, and the series may have further members that aren't given here. A pair of members is compared in the methods that have both. The methods disagree on it if two put it in opposite orders, each by more than any stated margin, and it's otherwise too close to tell if one is within that margin. Signs are counted likewise. A percentage is null where the mean size is within the margin. Agreement between methods doesn't show that they're right.", "quantities": [{"quantity": "the monoclinic (P2₁/c) phase's energy over the polar phase's, in meV per formula unit", "methods_and_checks": ["DFT, from structures that the learned potential PET-MAD proposed. Each semilocal functional has its own relaxations, and any other method is a single point on those of r²SCAN+rVV10. The nearest checks against measurements follow, for r²SCAN+rVV10. The tetragonal phase's energy over the monoclinic's at 0 K, against the heats of that change in hot HfO2 and ZrO2: 28% too high on 2 values (mark 30%); the change is 98% off. This missed our marks. Whether the dopants with which one lab found a high remanent polarisation (Y, La, Sr, Ba, Nd, Sm and Er) favour polar over monoclinic HfO2, at 6.25%, more than those with a low one (Al, Ga, In, Mg, Co and Ni): 42 of 42 pairs go the right way. This met our marks. The order within either group wasn't tested. Which way HfO2's phases move with more Y, Sr, Ba, Mg or Ce, against experiment: 5 of 6 go the right way. This met our marks. The wrong one is Mg's."], "members": [{"member": "Al", "r²SCAN": -61.3, "PBEsol": -63.9, "HSE06": -73.2}, {"member": "Sc", "r²SCAN+rVV10": -41.1, "r²SCAN": -53.9, "PBEsol": -58.4, "LDA": -50.5, "HSE06": -60.8}, {"member": "Y", "r²SCAN+rVV10": -23.0, "r²SCAN": -35.7, "PBEsol": -41.6, "LDA": -33.5, "HSE06": -42.4}, {"member": "La", "note": "Its own record lists a doubt. The cell that is listed as the monoclinic phase is strongly distorted, and lies 41% of the way to the tetragonal phase.", "r²SCAN": -33.9, "PBEsol": -26.3, "LDA": -10.6, "HSE06": -46.3}]}, {"quantity": "the tetragonal (P4₂/nmc) phase's energy over the polar phase's, in meV per formula unit", "methods_and_checks": ["DFT, from structures that the learned potential PET-MAD proposed. Each semilocal functional has its own relaxations, and any other method is a single point on those of r²SCAN+rVV10. The nearest checks against measurements follow, for r²SCAN+rVV10. The tetragonal phase's energy over the monoclinic's at 0 K, against the heats of that change in hot HfO2 and ZrO2: 28% too high on 2 values (mark 30%); the change is 98% off. This missed our marks. Whether the dopants with which one lab found a high remanent polarisation (Y, La, Sr, Ba, Nd, Sm and Er) favour polar over monoclinic HfO2, at 6.25%, more than those with a low one (Al, Ga, In, Mg, Co and Ni): 42 of 42 pairs go the right way. This met our marks. The order within either group wasn't tested. Which way HfO2's phases move with more Y, Sr, Ba, Mg or Ce, against experiment: 5 of 6 go the right way. This met our marks. The wrong one is Mg's."], "members": [{"member": "Al", "note": "Its own record lists a doubt. The cell that is listed as tetragonal is so only on average. It has distorted with the cell's own period, and only 46% of the Hf and Zr that could have eight bonds keep them. An undistorted tetragonal phase would lie higher.", "r²SCAN": -46.2, "PBEsol": -43.4, "HSE06": -48.8}, {"member": "Sc", "r²SCAN+rVV10": 12.6, "r²SCAN": 14.2, "PBEsol": 12.4, "LDA": 6.1, "HSE06": 6.9}, {"member": "Y", "note": "Its own record lists a doubt. The cell that is listed as tetragonal is so only on average. It has distorted with the cell's own period, and only 62% of the Hf and Zr that could have eight bonds keep them. An undistorted tetragonal phase would lie higher.", "r²SCAN+rVV10": -12.9, "r²SCAN": -9.9, "PBEsol": -12.2, "LDA": -20.9, "HSE06": -16.7}, {"member": "La", "note": "A cell that was begun as the Pbcn phase ended nearest to the tetragonal one, 6.3 meV per formula unit lower in r²SCAN+rVV10, and isn't counted. Its own record lists a doubt. The cell that is listed as tetragonal is so only on average. It has distorted with the cell's own period, and only 35% of the Hf and Zr that could have eight bonds keep them. An undistorted tetragonal phase would lie higher.", "r²SCAN+rVV10": -22.0, "r²SCAN": -22.7, "PBEsol": -23.0, "LDA": -29.3, "HSE06": -28.6}]}, {"quantity": "the polar phase's gap, in eV", "methods_and_checks": ["DFT, from structures that the learned potential PET-MAD proposed. Each semilocal functional has its own relaxations, and any other method is a single point on those of r²SCAN+rVV10. The gap counts a defect's level. The nearest checks against measurements follow. The HSE06 gap, against a film of Hf0.5Zr0.5O2: 6% too high on 1 value (mark 10%). This met our marks."], "members": [{"member": "Al", "r²SCAN+rVV10": 2.12, "r²SCAN": 2.19, "PBEsol": 1.85, "LDA": 1.78, "HSE06": 3.1}, {"member": "Sc", "r²SCAN+rVV10": 2.06, "r²SCAN": 2.1, "PBEsol": 1.79, "LDA": 1.75, "HSE06": 3.03}, {"member": "Y", "r²SCAN+rVV10": 2.12, "r²SCAN": 2.15, "PBEsol": 1.84, "LDA": 1.8, "HSE06": 3.09}, {"member": "La", "r²SCAN+rVV10": 2.2, "r²SCAN": 2.24, "PBEsol": 1.92, "LDA": 1.89, "HSE06": 3.18}], "agreement": {"margin": 0.03, "all methods": {"on_each_member's_sign": {"agree": 4, "disagree": 0}, "on_each_pair's_order": {"agree": 4, "disagree": 0, "too_close_to_tell": 2}}, "r²SCAN against r²SCAN+rVV10": {"on_each_member's_sign": {"agree": 4, "disagree": 0}, "on_each_pair's_order": {"agree": 5, "disagree": 0, "too_close_to_tell": 1}, "mean_difference": 0.045, "mean_absolute_difference_as_percent_of_the_mean_size": 2.1, "mean_absolute_difference_in_changes_between_members_as_percent_of_their_mean_size": 28.6}, "PBEsol against r²SCAN+rVV10": {"on_each_member's_sign": {"agree": 4, "disagree": 0}, "on_each_pair's_order": {"agree": 5, "disagree": 0, "too_close_to_tell": 1}, "mean_difference": -0.275, "mean_absolute_difference_as_percent_of_the_mean_size": 12.9, "mean_absolute_difference_in_changes_between_members_as_percent_of_their_mean_size": 9.5}, "LDA against r²SCAN+rVV10": {"on_each_member's_sign": {"agree": 4, "disagree": 0}, "on_each_pair's_order": {"agree": 4, "disagree": 0, "too_close_to_tell": 2}, "mean_difference": -0.32, "mean_absolute_difference_as_percent_of_the_mean_size": 15.1, "mean_absolute_difference_in_changes_between_members_as_percent_of_their_mean_size": 23.8}, "HSE06 against r²SCAN+rVV10": {"on_each_member's_sign": {"agree": 4, "disagree": 0}, "on_each_pair's_order": {"agree": 5, "disagree": 0, "too_close_to_tell": 1}, "mean_difference": 0.975, "mean_absolute_difference_as_percent_of_the_mean_size": 45.9, "mean_absolute_difference_in_changes_between_members_as_percent_of_their_mean_size": 9.5}}}, {"quantity": "the barrier to uniform reversal by the tetragonal structure, in meV per formula unit", "methods_and_checks": ["DFT, from structures that the learned potential PET-MAD proposed. Each semilocal functional has its own relaxations, and any other method is a single point on those of r²SCAN+rVV10. A barrier is its top over the starting state, so it leaves out the larger climb from any lower structure on the way. Barriers have no measured values. The nearest checks against measurements follow, for r²SCAN+rVV10. The steepest slope of a uniform reversal's energy against its polarisation, on the route where it's least, against the coercive fields along c of (111) HfO2 films with Ce, Y or Zr: 7.7 times as large on 5 values (mark 50%). This missed our marks. Films switch by nuclei and moving walls."], "members": [{"member": "Al", "note": "No value, as the reversed state relaxed to a structure nearer to the tetragonal phase."}, {"member": "Sc", "r²SCAN+rVV10": 35.3, "r²SCAN": 31.5, "PBEsol": 35.7, "LDA": 37.7, "HSE06": 26.2}, {"member": "Y", "r²SCAN+rVV10": 26.2, "r²SCAN": 22.5, "PBEsol": 26.9, "LDA": 28.5, "HSE06": 18.5}, {"member": "La", "note": "Its own record lists a doubt. In r²SCAN, the reversed state of the route by the tetragonal structure relaxed to a structure nearer to the Pbcn phase. The free path reaches the same state as the route by the tetragonal structure over a lower top whose rows are also in step, so that band's barrier may be only an upper bound. The rest of the free path needn't be uniform, though.", "PBEsol": 11.4, "LDA": 13.2, "HSE06": 5.0}]}, {"quantity": "the barrier to uniform reversal across the cation planes, in meV per formula unit", "methods_and_checks": ["DFT, from structures that the learned potential PET-MAD proposed. Each semilocal functional has its own relaxations, and any other method is a single point on those of r²SCAN+rVV10. A barrier is its top over the starting state, so it leaves out the larger climb from any lower structure on the way. Barriers have no measured values. The nearest checks against measurements follow, for r²SCAN+rVV10. The steepest slope of a uniform reversal's energy against its polarisation, on the route where it's least, against the coercive fields along c of (111) HfO2 films with Ce, Y or Zr: 7.7 times as large on 5 values (mark 50%). This missed our marks. Films switch by nuclei and moving walls."], "members": [{"member": "Al", "r²SCAN+rVV10": 161.2, "r²SCAN": 178.2, "PBEsol": 157.5, "LDA": 144.8, "HSE06": 197.9}, {"member": "Sc", "r²SCAN+rVV10": 158.1, "r²SCAN": 172.4, "PBEsol": 158.3, "LDA": 152.6, "HSE06": 192.5}, {"member": "Y", "r²SCAN+rVV10": 166.0, "r²SCAN": 179.3, "PBEsol": 167.7, "LDA": 163.0, "HSE06": 199.7}, {"member": "La", "r²SCAN+rVV10": 155.2, "r²SCAN": 168.3, "PBEsol": 153.3, "LDA": 147.8, "HSE06": 187.8}], "agreement": {"margin": 2.0, "all methods": {"on_each_member's_sign": {"agree": 4, "disagree": 0}, "on_each_pair's_order": {"disagree": 2, "too_close_to_tell": 1}}, "r²SCAN against r²SCAN+rVV10": {"on_each_member's_sign": {"agree": 4, "disagree": 0}, "on_each_pair's_order": {"agree": 5, "disagree": 0, "too_close_to_tell": 1}, "mean_difference": 14.4, "mean_absolute_difference_as_percent_of_the_mean_size": 9.0, "mean_absolute_difference_in_changes_between_members_as_percent_of_their_mean_size": 35.8}, "PBEsol against r²SCAN+rVV10": {"on_each_member's_sign": {"agree": 4, "disagree": 0}, "on_each_pair's_order": {"agree": 5, "disagree": 0, "too_close_to_tell": 1}, "mean_difference": -0.925, "mean_absolute_difference_as_percent_of_the_mean_size": 1.2, "mean_absolute_difference_in_changes_between_members_as_percent_of_their_mean_size": 51.5}, "LDA against r²SCAN+rVV10": {"on_each_member's_sign": {"agree": 4, "disagree": 0}, "on_each_pair's_order": {"agree": 4, "disagree": 2}, "mean_difference": -8.07, "mean_absolute_difference_as_percent_of_the_mean_size": 5.0, "mean_absolute_difference_in_changes_between_members_as_percent_of_their_mean_size": 118.6}, "HSE06 against r²SCAN+rVV10": {"on_each_member's_sign": {"agree": 4, "disagree": 0}, "on_each_pair's_order": {"agree": 5, "disagree": 0, "too_close_to_tell": 1}, "mean_difference": 34.4, "mean_absolute_difference_as_percent_of_the_mean_size": 21.5, "mean_absolute_difference_in_changes_between_members_as_percent_of_their_mean_size": 36.6}}}, {"quantity": "the barrier on the lowest free path found, in meV per formula unit", "methods_and_checks": ["DFT, from structures that the learned potential PET-MAD proposed. Each semilocal functional has its own relaxations, and any other method is a single point on those of r²SCAN+rVV10. A barrier is its top over the starting state, so it leaves out the larger climb from any lower structure on the way. On a free path the rows of atoms needn't reverse in step, so its barrier depends on the cell's size. The main method is r²SCAN+rVV10. The other methods have only the saddle that is highest in the main one. Barriers have no measured values. The nearest checks against measurements follow, for r²SCAN+rVV10. The steepest slope of a uniform reversal's energy against its polarisation, on the route where it's least, against the coercive fields along c of (111) HfO2 films with Ce, Y or Zr: 7.7 times as large on 5 values (mark 50%). This missed our marks. Films switch by nuclei and moving walls."], "members": [{"member": "Al", "note": "Not every route had a reversed state to search towards. Its own record lists a doubt. In LDA no saddle was found near the free path's top, so it has no value there. The structure found as the free path's top lies no higher than an end of its path in r²SCAN (-12.4 meV per formula unit) and HSE06 (-24.7 meV per formula unit), so it's no top there, and isn't given as a barrier. The free path's top lies at -0.29 eV a cell in PET-MAD and 0.10 in r²SCAN+rVV10, where an atom has moved 0.36 Å from the path. So the search is a poor guide here, and it wasn't tested that this saddle still joins the two states.", "PBEsol": 5.6}, {"member": "Sc", "note": "Its own record lists a doubt. On the free path HSE06 has only a point at the r²SCAN+rVV10 top, and is much lower there. Its own top may lie elsewhere on that path and be higher.", "r²SCAN+rVV10": 26.4, "r²SCAN": 23.2, "PBEsol": 25.0, "LDA": 27.5, "HSE06": 18.0}, {"member": "Y", "note": "Its own record lists a doubt. On the free path HSE06 has only a point at the r²SCAN+rVV10 top, and is much lower there. Its own top may lie elsewhere on that path and be higher. The free path's top lies at 0.27 eV a cell in PET-MAD and 0.60 in r²SCAN+rVV10, where an atom has moved 0.20 Å from the path. So the search is a poor guide here, and it wasn't tested that this saddle still joins the two states.", "r²SCAN+rVV10": 18.8, "r²SCAN": 14.7, "PBEsol": 18.9, "LDA": 23.1, "HSE06": 10.1}, {"member": "La", "note": "Its rows are in step at its top. Not every route had a reversed state to search towards. Its own record lists a doubt. In PET-MAD the free path passes through a structure 15 meV per formula unit below both polar states. The barrier that is given counts from the start, and the climb out of that structure is larger. The structure found as the free path's top lies no higher than an end of its path in HSE06 (-1.7 meV per formula unit), so it's no top there, and isn't given as a barrier.", "r²SCAN+rVV10": 5.1, "r²SCAN": 1.6, "PBEsol": 5.2, "LDA": 6.4}]}, {"quantity": "the polarisation that reverses by the tetragonal structure, in μC/cm²", "methods_and_checks": ["DFT, from structures that the learned potential PET-MAD proposed. Each semilocal functional has its own relaxations, and any other method is a single point on those of r²SCAN+rVV10. The nearest checks against measurements follow, for r²SCAN+rVV10. The polarisation by the tetragonal route, against spontaneous ones inferred from Y-doped HfO2 films: 12% off on 3 values (mark 20%). This met our marks. That polarisation, against √3 times the remanent one of (111) HfO2 films with Ce, Y or Zr: 2.1 times as large on 5 values (mark 20%); the changes are 46% off; 2 of 2 go the right way. This missed our marks. A remanent value counts only the part of a film that is polar and switches."], "members": [{"member": "Al", "note": "No value, as the reversed state relaxed to a structure nearer to the tetragonal phase."}, {"member": "Sc", "r²SCAN+rVV10": 49.8, "r²SCAN": 46.5, "PBEsol": 50.4, "LDA": 54.0}, {"member": "Y", "r²SCAN+rVV10": 48.2, "r²SCAN": 42.8, "PBEsol": 48.7, "LDA": 52.1}, {"member": "La", "note": "Its own record lists a doubt. In r²SCAN, the reversed state of the route by the tetragonal structure relaxed to a structure nearer to the Pbcn phase.", "r²SCAN+rVV10": 40.1, "PBEsol": 40.6, "LDA": 44.6}], "agreement": {"margin": 0.3, "all methods": {"on_each_member's_sign": {"disagree": 0}, "on_each_pair's_order": {"disagree": 0}}, "PBEsol against r²SCAN+rVV10": {"on_each_member's_sign": {"disagree": 0}, "on_each_pair's_order": {"disagree": 0}, "mean_difference": 0.533, "mean_absolute_difference_as_percent_of_the_mean_size": 1.2, "mean_absolute_difference_in_changes_between_members_as_percent_of_their_mean_size": 1.0}, "LDA against r²SCAN+rVV10": {"on_each_member's_sign": {"disagree": 0}, "on_each_pair's_order": {"disagree": 0}, "mean_difference": 4.2, "mean_absolute_difference_as_percent_of_the_mean_size": 9.1, "mean_absolute_difference_in_changes_between_members_as_percent_of_their_mean_size": 6.2}, "r²SCAN against r²SCAN+rVV10": {"on_each_member's_sign": {"agree": 2, "disagree": 0}, "on_each_pair's_order": {"agree": 1, "disagree": 0}, "mean_difference": -4.35, "mean_absolute_difference_as_percent_of_the_mean_size": 8.9, "mean_absolute_difference_in_changes_between_members_as_percent_of_their_mean_size": 131.3}}}, {"quantity": "the polarisation that reverses across the cation planes, in μC/cm²", "methods_and_checks": ["DFT, from structures that the learned potential PET-MAD proposed. Each semilocal functional has its own relaxations, and any other method is a single point on those of r²SCAN+rVV10. The nearest checks against measurements follow, for r²SCAN+rVV10. The polarisation by the tetragonal route, against spontaneous ones inferred from Y-doped HfO2 films: 12% off on 3 values (mark 20%). This met our marks. That polarisation, against √3 times the remanent one of (111) HfO2 films with Ce, Y or Zr: 2.1 times as large on 5 values (mark 20%); the changes are 46% off; 2 of 2 go the right way. This missed our marks. A remanent value counts only the part of a film that is polar and switches."], "members": [{"member": "Al", "r²SCAN+rVV10": 82.8, "r²SCAN": 86.3, "PBEsol": 81.6, "LDA": 79.8}, {"member": "Sc", "r²SCAN+rVV10": 71.6, "r²SCAN": 73.8, "PBEsol": 71.4, "LDA": 70.3}, {"member": "Y", "r²SCAN+rVV10": 71.4, "r²SCAN": 73.9, "PBEsol": 71.3, "LDA": 70.2}, {"member": "La", "r²SCAN+rVV10": 74.9, "r²SCAN": 77.0, "PBEsol": 74.9, "LDA": 74.8}], "agreement": {"margin": 0.3, "all methods": {"on_each_member's_sign": {"agree": 4, "disagree": 0}, "on_each_pair's_order": {"agree": 5, "disagree": 0, "too_close_to_tell": 1}}, "r²SCAN against r²SCAN+rVV10": {"on_each_member's_sign": {"agree": 4, "disagree": 0}, "on_each_pair's_order": {"agree": 5, "disagree": 0, "too_close_to_tell": 1}, "mean_difference": 2.57, "mean_absolute_difference_as_percent_of_the_mean_size": 3.4}, "PBEsol against r²SCAN+rVV10": {"on_each_member's_sign": {"agree": 4, "disagree": 0}, "on_each_pair's_order": {"agree": 5, "disagree": 0, "too_close_to_tell": 1}, "mean_difference": -0.375, "mean_absolute_difference_as_percent_of_the_mean_size": 0.5, "mean_absolute_difference_in_changes_between_members_as_percent_of_their_mean_size": 9.9}, "LDA against r²SCAN+rVV10": {"on_each_member's_sign": {"agree": 4, "disagree": 0}, "on_each_pair's_order": {"agree": 5, "disagree": 0, "too_close_to_tell": 1}, "mean_difference": -1.4, "mean_absolute_difference_as_percent_of_the_mean_size": 1.9, "mean_absolute_difference_in_changes_between_members_as_percent_of_their_mean_size": 23.5}}}]}